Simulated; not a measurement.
{"formula": "Rb3Cu2Br2Cl5", "space_group": "I4/mmm", "property": "magnetic ground state among collinear orders", "method": {"name": "r²SCAN+rVV10", "program": "dft", "known_error": "On oxides and halides that come out as metals without a U in our tests, it told rightly whether a magnet has a net moment or is an antiferromagnet in 25 of 44, and gave moments to 32 of 38 that have no magnetic order. Its competing phases and elements may have used any of our builds. Put on one zero, their energies agreed within 0.13 meV per atom in nine of ten, but about one magnetic run in fifty ended in another state."}, "notes": ["The moments are spins alone, and a site's is that within a sphere whose radius is about 0.4 of its atom's shortest bond.", "A label such as Cl2 counts that element's sites, in the structure's order.", "Without a U, r²SCAN+rVV10 can turn an insulating oxide or halide with moments into a metal.", "r²SCAN+rVV10 can give a metal moments that are too large, or that the real one lacks, and can choose the wrong order."], "caution": "Some of these results are doubtful; see the notes after them.", "structure": {"cell": {"a": 4.893, "c": 25.805}, "sites": [["Rb", "2a", 0, 0, 0], ["Rb", "4e", 0, 0, 0.1766], ["Cu", "4e", 0, 0, 0.4076], ["Br", "4e", 0, 0, 0.3097], ["Cl", "2b", 0, 0, 0.5], ["Cl", "8g", 0, 0.5, 0.0903]], "relaxed_in": "r²SCAN+rVV10", "starting_structure": "a calculated one from the Alexandria database"}, "values": {"magnetic_order": "antiferromagnetic", "kind_of_order_is_decided_in_this_method": true, "net_moment_μB_per_formula_unit": 0.0, "site_moments_μB": {"Cu": [0.37, -0.37], "Br": [0.06, -0.06], "Cl2": [0.06, -0.06]}, "list_of_orders": [{"order": "the ground state's order (spins opposed in all of the Cu–Cu pairs at 4.78 Å, none at 4.87 Å and all at 8.88 Å)", "energy_meV_per_magnetic_atom": -36}, {"order": "spins opposed in all of the Cu–Cu pairs at 4.78 Å, none at 4.87 Å and none at 8.88 Å", "energy_meV_per_magnetic_atom": -36}, {"order": "spins opposed in none of the Cu–Cu pairs at 4.78 Å, half at 4.87 Å and half at 8.88 Å", "energy_meV_per_magnetic_atom": -7.2}, {"order": "parallel spins (0.2 μB on Cu)", "energy_meV_per_magnetic_atom": -7.1}, {"order": "no moments", "energy_meV_per_magnetic_atom": 0}]}, "ground_state": {"method": "r²SCAN+rVV10", "program": "dft", "energy_above_hull_meV_per_atom": 17}, "notes_on_the_results": {"notes": ["By their coarse meshes of k-points, the list's energies can be several meV off.", "Spins are opposed in all of the Cu–Cu pairs at 4.77 Å and in none at 4.89 Å. The spins form alternating (001) layers, 4.8 to 8.1 Å apart. The pairs that Cl bridges at over 140° are Cu–Cl–Cu at 4.77 Å (180°), all opposed; and Cu–Cl–Cu at 4.89 Å (177°), all parallel.", "This is the lowest state found from ten collinear starts. The list's distances and energies, per Cu, are from rougher runs with fewer k-points, on the structure relaxed from parallel spins. With the two compared states relaxed and with the full k-points, this state lies 6.0 meV per Cu below the state without moments. The list leaves out further states, from −6.5 up."]}}